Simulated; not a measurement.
{"formula": "Mg3Bi2", "space_group": "P-3m1", "property": "relaxed structure and ground state", "method": {"name": "vdW-DF-cx", "program": "VASP 6.6.1", "in_general": "The crystal is relaxed with density functional theory in VASP, a plane-wave PAW code, using vdW-DF-cx, a nonlocal van der Waals functional, with spin. DFT starts from a learned potential's guess (PET-MAD or PET-OMat) where that lies near the starting structure, and from the starting structure too where the guess goes far. A few collinear magnetic orders are tried wherever a moment survives, and the relaxation keeps the starting symmetry unless such an order lowers it. All this is at 0 K, for perfectly ordered crystals, without zero-point energy, spin–orbit coupling or a Hubbard U. VASP gives the energies, forces and stresses, and our own optimiser moves the atoms and the cell, with the stress corrected for the finite cutoff."}, "values": {"volume_Å3_per_atom": 27.89, "density_g_per_cm3": 5.85, "formation_energy_eV_per_atom": -0.252, "band_gap_eV": 0.0, "magnetic_order": "none"}, "structure": {"cell": {"a": 4.672, "c": 7.377}, "sites": [["Mg", "1a", 0, 0, 0], ["Mg", "2d", "1/3", "2/3", 0.3721], ["Bi", "2d", "1/3", "2/3", 0.7809]], "relaxed_in": "vdW-DF-cx", "starting_structure": "a calculated one from the Materials Project", "before_relaxation": {"space_group": "P-3m1", "cell": {"a": 4.676, "c": 7.407}, "sites": [["Mg", "1a", 0, 0, 0], ["Mg", "2d", "1/3", "2/3", 0.37], ["Bi", "2d", "1/3", "2/3", 0.777]]}}, "notes_on_the_results": {"notes": ["Relaxed Mg₃Bi₂: space group P-3m1, 5 atoms in the primitive cell, 27.89 Å³ per atom, 5.85 g/cm³", "Neighbours: Mg1 has 6 Bi at 3.14 Å [octahedron, angles 84 to 96°]. Mg2 has 4 Bi (3 at 2.92 and 1 at 3.02 Å) and 3 Mg at 3.29 Å. Bi has 7 Mg (3 at 2.92, 1 at 3.02 and 3 at 3.14 Å).", "Formation energy: −0.252 eV per atom, from hcp Mg (space group P6_3/mmc) and rhombohedral Bi (space group R-3m).", "Magnetism: no moments survive from a start with parallel spins.", "Band gap (vdW-DF-cx): none, or under 0.05 eV, as the valence and conduction bands touch or nearly do. The density of states at the Fermi level, averaged over about 0.1 eV, is 0.03 per eV per atom."]}, "run_times": {"this_calculation": ["VASP, vdW-DF-cx single point, 2 runs (5 atoms): 27 s (36 k-points, spin-polarised, light settings) and 59 s (450 k-points) on 16 vCPUs.", "The learned potential PET-OMat, finite-difference Hessian to precondition DFT's relaxation, 2 runs (5 atoms): 11 to 12 s each on 4 vCPUs (AMD EPYC).", "VASP, vdW-DF-cx relaxation, 2 runs (5 atoms, 3 steps): 77 s (196 k-points) and 96 s (100 k-points) on 16 vCPUs.", "VASP, vdW-DF-cx single point with band energies (5 atoms, 450 k-points, bands at 503 k-points): 3.2 min on 16 vCPUs (Intel Xeon).", "Together these used 2.0 vCPU-hours."]}}